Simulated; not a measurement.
{"formula": "La2RuRh3Si4", "space_group": "P-4m2", "property": "relaxed structure and formation energy", "method": {"name": "r²SCAN", "program": "dft", "known_error": "On alloys and other crystals with few anions or none in our tests, it missed measured formation enthalpies by 0.05 eV per atom and volumes by 1.5% on average. Its competing phases and elements may have used one too. Put on one zero, their energies agreed within 0.13 meV per atom in nine of ten, but about one magnetic run in fifty ended in another state."}, "notes": ["A learned potential took the relaxation's first steps, and DFT finished it. No distortion of lower symmetry was looked for, except any that an order of spins or orbitals brings, so the crystal may be unstable against one.", "The hull is built from a list of measured and predicted phases of these elements, in the same method. Most of those were relaxed by a learned potential and then loosely by DFT, which in a few left the potential's cell as it was.", "In our tests the cohesive energies of 22 transition metals missed by 0.4 eV per atom on average, and a compound carries its elements' errors in proportion.", "The states at the Fermi level are averaged over about 0.1 eV.", "A label such as Rh1 counts that element's sites, in the structure's order.", "The formation energy is relative to double hcp La, hcp Ru, fcc Rh and diamond Si.", "Our list of phases has no other structure of this formula, so none was compared."], "structure": {"cell": {"a": 4.151, "c": 10.26}, "sites": [["La", "2g", 0, 0.5, 0.2472], ["Ru", "1a", 0, 0, 0], ["Rh", "1b", 0.5, 0.5, 0], ["Rh", "1c", 0.5, 0.5, 0.5], ["Rh", "1d", 0, 0, 0.5], ["Si", "2g", 0, 0.5, 0.6196], ["Si", "2g", 0, 0.5, 0.8858]], "relaxed_in": "r²SCAN", "before_relaxation": {"source": "a guess, made by putting other elements into another crystal's structure, and relaxing or resizing it with learned potentials", "space_group": "P-4m2", "cell": {"a": 4.166, "c": 10.226}, "sites": [["La", "2g", 0, 0.5, 0.2456], ["Ru", "1a", 0, 0, 0], ["Rh", "1b", 0.5, 0.5, 0], ["Rh", "1c", 0.5, 0.5, 0.5], ["Rh", "1d", 0, 0, 0.5], ["Si", "2g", 0, 0.5, 0.6173], ["Si", "2g", 0, 0.5, 0.8863]]}}, "values": {"formation_energy_eV_per_atom": -1.094, "energy_above_hull_meV_per_atom": 0, "cohesive_energy_eV_per_atom": 6.01, "band_gap_eV": 0.0, "states_at_fermi_level_per_eV_per_atom": 0.37, "unenhanced_sommerfeld_coefficient_mJ_per_K2_per_mol_of_atoms": 0.87, "density_g_per_cm3": 7.51, "volume_Å3_per_atom": 17.68, "magnetic_order": "none", "dimensions_of_bonding": 3, "is_polar": false, "nearest_neighbours_Å": {"Rh–Si": 2.38, "Ru–Si": 2.38, "La–Si": 3.24}, "neighbours": {"La": "8 Si at 3.24 Å, 2 Ru at 3.28 Å and 6 Rh (2 at 3.28 and 4 at 3.32 Å) [1 more Si at 3.71 Å]", "Ru": "4 Si at 2.38 Å, 4 Rh at 2.94 Å and 4 La at 3.28 Å", "Rh1": "4 Si at 2.38 Å, 4 Ru at 2.94 Å and 4 La at 3.28 Å", "Rh2 and Rh3": "4 Si at 2.41 Å, 4 Rh at 2.94 Å and 4 La at 3.32 Å", "Si1": "4 Rh at 2.41 Å, 1 Si at 2.73 Å and 4 La at 3.24 Å [1 more La at 3.82 Å]", "Si2": "2 Ru at 2.38 Å, 2 Rh at 2.38 Å, 1 Si at 2.73 Å and 4 La at 3.24 Å [1 more La at 3.71 Å]"}, "lowest_mixture_of_other_formulas": [{"formula": "LaRh2Si2", "space_group": "I4/mmm", "share_of_atoms": 0.5, "formation_energy_eV_per_atom": -1.129, "structure_is_from": "the Materials Project"}, {"formula": "LaRuRhSi2", "space_group": "I-4m2", "share_of_atoms": 0.5, "formation_energy_eV_per_atom": -1.058, "structure_is_by_analogy": true}], "energy_above_that_mixture_meV_per_atom": 0}, "notes_on_the_results": {"notes": ["The relaxed crystal is itself among the listed phases, one built by analogy with a form of Nd₂RuRh₃Si₄.", "No lower state came from starting with parallel or opposed spins."]}, "run_times": {"relaxation_and_ground_state": ["The learned potential PET-MAD, first guess at the structure, which DFT may not use (10 atoms): 16 s on 4 vCPUs (AMD EPYC).", "r²SCAN single point, 9 runs (10 atoms): from 11 s (216 k-points, light settings) to 25 s (486 k-points) on 4 vCPUs (AMD EPYC), summing to 2.6 min.", "r²SCAN single point, 3 runs (20 atoms, spin-polarised, light settings): from 20 s (98 k-points) to 47 s (128 k-points) on 16 vCPUs, summing to 1.7 min.", "r²SCAN relaxation (10 atoms, 256 k-points, 7 steps): 14 s on 16 vCPUs (AMD EPYC).", "r²SCAN single point with band energies (10 atoms, 256 k-points, bands at 126 k-points): 16 s on 16 vCPUs (AMD EPYC).", "Together these used 46 vCPU-minutes."]}}